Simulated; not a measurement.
{"title": "Infrared bands before and after a step. Si₂H₆(g) → SiH₃* + SiH₃*, at the two atoms of one dimer (bare Si and bare C) on otherwise H-covered Si(001)-2×1", "sort": "dissociative adsorption", "process": "epitaxy on Si from the vapour, or its doping, pretreatment or contamination", "equation": "Si₂H₆(g) → SiH₃* + SiH₃*", "surface": "H-covered Si(001)-2×1: rows of dimers, eight to a cell. Each dangling bond bears H, except at the reacting site. The site is the two atoms of one dimer (Si and C), which are bare. What it costs to uncover a site isn't counted. In the equation, * marks a group on the surface.", "molecules": ["disilane"], "series": [{"series": "dissociative adsorption, as the site's atoms change (reaction: Si₂H₆(g) → SiH₃* + SiH₃*; crystal: Si; face: (001)-2×1; cover of the other sites: H; site: the two atoms of one dimer)", "what_changes": "the site's atoms", "here": "at the two atoms of one dimer (bare Si and bare C)"}, {"series": "dissociative adsorption, as the reaction changes (crystal: Si; face: (001)-2×1; cover of the other sites: H; at the two atoms of one dimer (bare Si and bare C))", "what_changes": "the reaction", "here": "Si₂H₆(g) → SiH₃* + SiH₃*"}], "method": {"structures": "The slab has 7 atomic layers, and was built at the bulk's r²SCAN+rVV10 lattice constants. Its lowest two layers are held, as is the underside's ending of H. The top's reconstruction and cover were chosen, and weren't tested against others. A learned potential (or in a few steps a rule) proposed the step's product, and r²SCAN+rVV10 in our DFT code relaxed it and the surface before the step. Lower forms may exist. The periodic cell is 15.37 by 15.37 Å at 90°, with about 10 Å of vacuum along z. For this record each method relaxed all but the 64 held atoms again, in that same cell, by our quasi-Newton optimiser on VASP's forces, to 0.015 eV/Å unless a doubt says otherwise.", "dft": "Plane-wave PAW DFT in VASP 6.6.1, with a cutoff of 520 eV, the single k-point (0.25, 0.25), Gaussian smearing of 0.02 eV, a dipole correction, and no spin unless a note says so. A value is r²SCAN+rVV10's unless it names another method.", "vibrations": "Each method's force constants are from central differences of its forces, at ±0.03 Å, or ±0.015 Å for an H on C, N, O, F or another H. Only the atoms whose positions are listed move: the added and the reacting groups, some other groups whose bond to H the step stretches, shortens or turns, and some of the atoms that hold them. The others are held in place, and atoms that a translation of the slab relates share their constants.", "bands": "A band gathers nearby modes with one assignment, and gives their summed intensity and their mean wavenumber, weighted by the intensities of r²SCAN+rVV10's modes. Another method's modes, and those with every moving H replaced by D, are matched by overlap, and left out where that is poor. Modes under 300 cm⁻¹ aren't given, nor the slab's own, nor most that are dark because like groups move out of phase. A band's coupling is the kinetic energy that the held neighbours would have as free masses, as a share of its own. It's stated from 4%, where the band is less sure, and the band is left out from 8%, or from 30% for a ligand's own motion. Some that are given still lie among the slab's own phonons, and would mix with them.", "assignments": "Our code makes the assignments, by each bond's share of the potential energy and the bends' kinetic energies. Shares are rough for bends, and for bonds in a ring or a bridge, so a name with a share under half is unsure too. “On” lists a group's bonded neighbours, and a dash says nothing of a bond's order. Symmetric and antisymmetric compare a bridge's bonds to like atoms, and otherwise the like bonds of the atom that is named first. A skeletal bend changes the directions of the named atom's bonds to heavy atoms. Its share is scaled down above 1100 cm⁻¹, where such motion is mostly recoil. A force constant is the Cartesian one between the bond's two atoms, along the bond, and not a valence one.", "intensities": "An intensity is the usual double-harmonic one, per mole of cells, for only the named directions of the field. The normal one is from the slope of the whole cell's dipole, so it includes the slab's screening, and is that for a field in the vacuum. That slope is found from the forces in fields of ±0.1 V/Å. The in-plane one sums both directions, from PBEsol's Born charges by perturbation theory, with no dipole correction. These are rough on so few k-points, and what their sum misses zero by is taken off the slab's own heavy atoms. ", "anharmonicity": "“With anharmonicity” is an estimate for stretches of H, which takes each bond as a Morse oscillator whose exponent is from DFT's forces at ±0.06 Å, with one exponent for all of a carbon's H. It's rough for hydrogen-bonded groups."}, "known_errors": ["Against 31 measured bands of groups on semiconductors, r²SCAN+rVV10's wavenumbers (with anharmonicity for stretches of H, and otherwise harmonic) are a median 0.6% off, or 12 cm⁻¹, with 12 too high. 30 are within 6%, and the worst is 7% off. Of 23 differences of 20 cm⁻¹ or more between like bands, 23 have the right sign, and their median error is 30%. That passed our marks, which were a median of 2.5%, nine in ten within 6%, four signs in five, and differences to 50%.", "Intensities weren't checked on surfaces. In 21 measured bands of 8 small gases, r²SCAN+rVV10's are a median 18% off, and lie between 0.7 and 1.6 times the measured ones, which are themselves unsure by 10 to 20%.", "The former's intensities of over 10 km/mol changed by a median of under 1% (at most 87%).", "The former's intensities of over 10 km/mol changed by a median 3% (at most 25%).", "Wavenumbers are unscaled, and are for this one structure at rest, with its periodic images moving in phase. Overtones, Fermi resonances, line widths, temperature, other conformers and sites, and coupling to groups that are held are all left out."], "after_the_step": {"moving_atoms": "Si₃CH₆", "modes_given": "20 of 30", "bands": [{"assignment": "antisymmetric Si–H stretch of SiH₃ on C", "at": "Si160", "share_percent": 53, "mixed_with": "antisymmetric Si–H stretch of SiH₃ on Si (47%)", "modes": 1, "harmonic_per_cm": {"r²SCAN+rVV10": 2218, "rev-vdW-DF2": 2151, "PBEsol": 2150}, "with_anharmonicity_per_cm": 2141, "harmonic_with_D_per_cm": 1602, "normal_intensity_km_per_mol": {"r²SCAN+rVV10": 0.1, "rev-vdW-DF2": 0.1, "PBEsol": 0.0}, "bond_Å": {"r²SCAN+rVV10": 1.485, "rev-vdW-DF2": 1.496, "PBEsol": 1.5}, "force_constant_eV_per_Å2": 16.4}, {"assignment": "antisymmetric Si–H stretch of SiH₃ on Si", "at": "Si159", "share_percent": 51, "mixed_with": "antisymmetric Si–H stretch of SiH₃ on C (49%)", "modes": 1, "harmonic_per_cm": {"r²SCAN+rVV10": 2208, "rev-vdW-DF2": 2141, "PBEsol": 2139}, "with_anharmonicity_per_cm": 2131, "harmonic_with_D_per_cm": 1595, "normal_intensity_km_per_mol": {"r²SCAN+rVV10": 1.1, "rev-vdW-DF2": 1.2, "PBEsol": 0.0}, "bond_Å": {"r²SCAN+rVV10": 1.485, "rev-vdW-DF2": 1.496, "PBEsol": 1.499}, "force_constant_eV_per_Å2": 16.6}, {"assignment": "Si–H stretch of SiH₃ on Si", "at": "Si159", "share_percent": 73, "mixed_with": "Si–H stretch of SiH₃ on C (27%)", "modes": 1, "harmonic_per_cm": {"r²SCAN+rVV10": 2203, "rev-vdW-DF2": 2135, "PBEsol": 2133}, "with_anharmonicity_per_cm": 2126, "harmonic_with_D_per_cm": 1588, "bond_Å": {"r²SCAN+rVV10": 1.486, "rev-vdW-DF2": 1.497, "PBEsol": 1.5}, "force_constant_eV_per_Å2": 16.6}, {"assignment": "Si–H stretch of SiH₃ on C", "at": "Si160", "modes": 2, "harmonic_per_cm": {"r²SCAN+rVV10": 2196, "rev-vdW-DF2": 2129, "PBEsol": 2115}, "range_per_cm": [2191, 2213], "by_field_per_cm": {"normal": 2212, "in_plane": 2191}, "with_anharmonicity_per_cm": 2119, "harmonic_with_D_per_cm": 1572, "bond_Å": {"r²SCAN+rVV10": 1.487, "rev-vdW-DF2": 1.498, "PBEsol": 1.503}, "force_constant_eV_per_Å2": 16.1}, {"assignment": "symmetric Si–H stretch of SiH₃ on Si", "at": "Si159", "modes": 1, "harmonic_per_cm": {"r²SCAN+rVV10": 2188, "rev-vdW-DF2": 2116, "PBEsol": 2121}, "with_anharmonicity_per_cm": 2110, "harmonic_with_D_per_cm": 1559, "bond_Å": {"r²SCAN+rVV10": 1.488, "rev-vdW-DF2": 1.5, "PBEsol": 1.502}, "force_constant_eV_per_Å2": 16.3}, {"assignment": "antisymmetric deformation of SiH₃ on C", "at": "Si160", "modes": 2, "harmonic_per_cm": {"r²SCAN+rVV10": 941, "rev-vdW-DF2": 909, "PBEsol": 889}, "range_per_cm": [940, 951], "by_field_per_cm": {"normal": 951, "in_plane": 940}, "harmonic_with_D_per_cm": 675}, {"assignment": "antisymmetric deformation of SiH₃ on Si", "at": "Si159", "modes": 2, "harmonic_per_cm": {"r²SCAN+rVV10": 934, "rev-vdW-DF2": 904, "PBEsol": 880}, "range_per_cm": [927, 936], "harmonic_with_D_per_cm": 669}, {"assignment": "umbrella of SiH₃ on C", "at": "Si160", "modes": 1, "harmonic_per_cm": {"r²SCAN+rVV10": 930, "rev-vdW-DF2": 897, "PBEsol": 871}, "harmonic_with_D_per_cm": 679}, {"assignment": "umbrella of SiH₃ on Si", "at": "Si159", "modes": 1, "harmonic_per_cm": {"r²SCAN+rVV10": 858, "rev-vdW-DF2": 831, "PBEsol": 805}}, {"assignment": "C–Si stretch of SiH₃ on C", "at": "Si160", "share_percent": 75, "mixed_with": "antisymmetric Si–C stretch of C on four Si (18%)", "modes": 1, "harmonic_per_cm": {"r²SCAN+rVV10": 785, "rev-vdW-DF2": 760, "PBEsol": 769}, "harmonic_with_D_per_cm": 784, "bond_Å": {"r²SCAN+rVV10": 1.88, "rev-vdW-DF2": 1.891, "PBEsol": 1.884}, "force_constant_eV_per_Å2": 12.8}, {"assignment": "mixed rock of SiH₃ and antisymmetric Si–C stretch", "modes": 2, "harmonic_per_cm": {"r²SCAN+rVV10": 717, "rev-vdW-DF2": 693, "PBEsol": 691}, "range_per_cm": [713, 720], "harmonic_with_D_per_cm": 655}, {"assignment": "antisymmetric Si–C stretch of C on four Si", "at": "C12", "share_percent": 45, "mixed_with": "rock of SiH₃ on C (20%)", "coupling_percent": 8, "modes": 2, "harmonic_per_cm": {"r²SCAN+rVV10": 536, "rev-vdW-DF2": 518, "PBEsol": 519}, "range_per_cm": [524, 539], "normal_intensity_km_per_mol": {"r²SCAN+rVV10": 0.9, "rev-vdW-DF2": 0.8, "PBEsol": 0.4}, "bond_Å": {"r²SCAN+rVV10": 1.978, "rev-vdW-DF2": 1.983, "PBEsol": 1.969}, "force_constant_eV_per_Å2": 6.6}, {"assignment": "rock of SiH₃ on Si", "at": "Si159", "share_percent": 73, "modes": 2, "harmonic_per_cm": {"r²SCAN+rVV10": 510, "rev-vdW-DF2": 495, "PBEsol": 482}, "range_per_cm": [506, 515], "harmonic_with_D_per_cm": 399, "normal_intensity_km_per_mol": {"r²SCAN+rVV10": 0.0, "rev-vdW-DF2": 0.0, "PBEsol": 0.0}, "in_plane_intensity_km_per_mol": {"PBEsol": 0.5}}, {"assignment": "Si–Si stretch of SiH₃ on Si", "at": "Si159", "share_percent": 68, "mixed_with": "motion of the slab's own bonds (17%)", "coupling_percent": 4, "modes": 1, "harmonic_per_cm": {"r²SCAN+rVV10": 452, "rev-vdW-DF2": 438, "PBEsol": 438}, "harmonic_with_D_per_cm": 452, "normal_intensity_km_per_mol": {"r²SCAN+rVV10": 0.4, "rev-vdW-DF2": 0.4, "PBEsol": 0.6}, "bond_Å": {"r²SCAN+rVV10": 2.343, "rev-vdW-DF2": 2.353, "PBEsol": 2.346}, "force_constant_eV_per_Å2": 9.0}], "strongest_left_out_for_their_coupling": ["skeletal bend at Si on C and three Si"], "agreement": "rev-vdW-DF2's wavenumbers lie a mean 3.2% below r²SCAN+rVV10's, and it agrees on the order of 16 of 16 pairs of bands 20 to 200 cm⁻¹ apart. PBEsol's wavenumbers lie a mean 4.1% below r²SCAN+rVV10's, and it agrees on the order of 16 of 16 pairs of bands 20 to 200 cm⁻¹ apart.", "positions_Å": "Si11 8.82 7.69 13.58; C12 10.79 7.69 13.36; Si159 8.05 7.69 15.79; Si160 11.59 7.70 15.06; H161 11.16 8.88 15.85; H162 11.26 6.47 15.83; H163 13.07 7.76 14.90; H164 6.57 7.64 15.64; H165 8.49 6.51 16.57; H166 8.41 8.93 16.53"}, "difference_spectrum": {"about": "r²SCAN+rVV10's harmonic spectrum of the moving groups alone, after the step less before, for a field along the normal, with Gaussian lines 20 cm⁻¹ wide at half height. These are its largest peaks above 1020 cm⁻¹ that come from the bands given, each as the km/mol of one line of the same height. A band that only shifts makes a loss beside a gain, though one of the two can be too low or too weak to be listed. Gases aren't included. Nor are any groups that were held, whose intensities can change by as much or more, as an adsorbate screens or turns them.", "peaks": [{"per_cm": 2212, "mostly": "Si–H stretch of SiH₃ on C"}]}, "notes": ["No bands were calculated before the step, where the reacting site has only bare atoms."], "run_times": ["r²SCAN+rVV10 relaxation in VASP, after a rough warm-up in PBEsol (166 atoms): 1,149 s on 32 vCPUs (AMD EPYC).", "r²SCAN+rVV10 force constants and dipole derivatives by finite differences in VASP, after a rough warm-up in PBEsol, 3 runs (166 atoms): 7,352 to 13,326 s each on 32 vCPUs (AMD EPYC).", "r²SCAN+rVV10 forces in two fields along the normal in VASP, after a rough warm-up in PBEsol (166 atoms): 1,180 s on 32 vCPUs (AMD EPYC).", "rev-vdW-DF2 relaxation in VASP, after a rough warm-up in PBEsol (166 atoms): 1,082 s on 16 vCPUs (AMD EPYC).", "rev-vdW-DF2 force constants and dipole derivatives by finite differences in VASP, after a rough warm-up in PBEsol, 2 runs (166 atoms): 6,686 to 10,464 s each on 16 vCPUs (AMD EPYC, Intel Xeon).", "rev-vdW-DF2 forces in two fields along the normal in VASP, after a rough warm-up in PBEsol (166 atoms): 1,298 s on 16 vCPUs (AMD EPYC).", "PBEsol relaxation in VASP, after a rough warm-up in PBEsol (166 atoms): 573 s on 16 vCPUs (AMD EPYC).", "PBEsol force constants and dipole derivatives by finite differences in VASP, after a rough warm-up in PBEsol, 2 runs (166 atoms): 3,814 to 5,852 s each on 16 vCPUs (AMD EPYC).", "PBEsol Born charges by perturbation theory in VASP, after a rough warm-up in PBEsol (166 atoms): 4,087 s on 16 vCPUs (AMD EPYC).", "PBEsol forces in two fields along the normal in VASP, after a rough warm-up in PBEsol (166 atoms): 970 s on 16 vCPUs (AMD EPYC)."]}